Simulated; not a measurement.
{"formula": "LiTlCoF6", "space_group": "P4_2nm", "property": "refractive index and optical absorption", "method": {"name": "r²SCAN+U by independent particles, moved to HSE06's gap, without excitons, local fields, phonons or spin–orbit coupling", "program": "dft", "known_error": "We have no test on magnets, and in our tests on 54 other crystals with direct gaps over 1.2 eV, it missed the refractive index measured below the gap by 3% on average."}, "notes": ["In a magnet one shift for all transitions is crude, and those within an ion's own shell, which colour many such crystals, are missing. If p, d or f levels of Tl form a band edge, spin–orbit coupling mixes them, which can brighten a weak or forbidden transition, though not one that parity forbids, and can shrink the spread between polarisations.", "The onsets share the error of HSE06's gap. In our tests on 44 magnetic insulators of 3d metals, HSE06 missed the measured gap, mostly an edge of absorption, by 0.7 eV on average, and was usually too wide.", "The remaining notes are on the crystal's structure and ground state.", "In our tests on five chlorides and bromides, the gap in r²SCAN with a U was up to 1.5 eV too narrow. We have tested no fluoride, whose gap may be several eV too narrow.", "r²SCAN+U can choose the wrong magnetic order, or give one to a crystal that really has none."], "caution": "Some of these results are doubtful; see the notes after them.", "values": {"refractive_index_at_long_wavelengths": 1.61, "electronic_permittivity": 2.59, "refractive_index_at_589_nm": 1.64, "refractive_index_at_589_nm_by_polarisation": {"across c": 1.62, "along c": 1.68}, "birefringence_at_long_wavelengths": 0.051, "birefringence_at_589_nm": 0.061, "abbe_number": null, "onset_of_direct_absorption_at_1_per_μm_eV": 3.19, "onset_above_band_gap_eV": 0.55, "onset_of_direct_absorption_at_10_per_μm_eV": 4.7, "direct_absorption_at_589_nm_per_μm": 0, "efficiency_of_an_ideal_solar_cell_0.5_μm_thick_by_direct_absorption_percent": 4.4}, "structure": {"cell": {"a": 4.819, "c": 9.719}, "sites": [["Li", "2a", 0, 0, 0], ["Tl", "2a", 0, 0, 0.3342], ["Co", "2a", 0, 0, 0.6676], ["F", "4c", 0.1829, 0.1829, 0.8346], ["F", "4c", 0.1993, 0.1993, 0.5098], ["F", "4c", 0.203, 0.203, 0.1609]], "relaxed_in": "r²SCAN+U (U = 2.3 eV on Co)", "starting_structure": "a calculated one from the Alexandria database"}, "ground_state": {"method": "r²SCAN+U", "program": "dft", "energy_above_hull_meV_per_atom": 25, "magnetic_order": "antiferromagnetic", "kind_of_order_is_decided_in_this_method": false}, "notes_on_the_results": {"notes": ["Every transition is moved up by 0.83 eV, which makes the least direct gap 2.64 eV, as in HSE06. That is also its band gap.", "The transition across r²SCAN+U's least direct gap is weak: its Kane energy 2|p|²/m is 0.02 eV, as a mean over polarisations (0.04 across c and 0.00 along c). That is summed over the 2 transitions within about 0.03 eV of the lowest. The first transition at that point whose mean Kane energy is 1 eV or more lies 2.67 eV higher.", "Direct absorption that is under 1 per μm, but can still matter in a thick piece, begins at the least direct gap of 2.64 eV.", "Some polarisation reaches 1 per μm at 2.88 eV, and at 3.48 eV all of them do, a spread of 0.61 eV. By axis, it is first reached at 3.45 eV across c and 2.88 eV along c.", "Up to 10 eV, the mean ε₂, smoothed by 0.1 eV, has 5 peaks, of which the lowest in energy and the most prominent are 0.66 at 3.9 eV, 0.89 at 4.8 eV, 1.4 at 6.9 eV and 1.8 at 7.8 eV.", "The mean index rises by 0.0325 from 656 to 486 nm, for an Abbe number of 19.8, which doesn't count, since the crystal absorbs at or near those wavelengths.", "Sunlight (AM1.5G) offers 4.6 mA/cm² above the band gap of 2.64 eV, of which a film 500 nm thick on a mirror, with no reflection at its front, absorbs 2.1. With only the radiative loss of a perfect absorber with that gap, a film's efficiency would be 4.4%.", "The order of its spins splits polarisations that the given structure makes alike, so the spread of the onsets is unsure, and the birefringence may owe something to that order.", "The remaining notes are on the crystal's structure and ground state.", "The magnetic order is undecided, since the lowest states are too close to rank with confidence.", "The gap depends on the order: in r²SCAN+U and on the same k-points, another state, with a net moment of 3.0 μB per formula unit, has a gap that is 0.08 eV narrower."]}, "run_times": {"this_property": ["HSE06 single point with band energies (36 atoms, 45 k-points, bands at 7 k-points, spin-polarised): 2.3 min on 32 vCPUs (Intel Xeon).", "r²SCAN+U single point with independent-particle optics (36 atoms, 96 k-points, 271 bands, k·p interpolation between the k-points, spin-polarised): 2.1 min on 16 vCPUs (AMD EPYC).", "r²SCAN+U single point with independent-particle optics (36 atoms, 96 k-points, 1 k-point for the optics, 70 empty bands, spin-polarised): 3.9 min on 16 vCPUs (Intel Xeon).", "Together these used 2.8 vCPU-hours."]}}